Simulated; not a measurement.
{"formula": "Ni4AuGa3", "space_group": "P4/mmm", "property": "relaxed structure and formation energy", "method": {"name": "r²SCAN", "program": "dft", "known_error": "On alloys and other crystals with few anions or none in our tests, it missed measured formation enthalpies by 0.05 eV per atom and volumes by 1.5% on average. Its competing phases and elements may have used any of our builds. Put on one zero, their energies agreed within 0.13 meV per atom in nine of ten, but about one magnetic run in fifty ended in another state."}, "notes": ["A learned potential took the relaxation's first steps, and DFT finished it. No distortion of lower symmetry was looked for, except any that an order of spins or orbitals brings, so the crystal may be unstable against one.", "The values with spin–orbit coupling rest on a further run, with no atom moved. All the others leave it out.", "The hull is built from a list of measured and predicted phases of these elements, in the same method. Most of those were relaxed by a learned potential and then loosely by DFT, which in a few left the potential's cell as it was.", "In our tests the cohesive energies of 22 transition metals missed by 0.4 eV per atom on average, and a compound carries its elements' errors in proportion.", "The states at the Fermi level are averaged over about 0.1 eV.", "A label such as Ga1 counts that element's sites, in the structure's order.", "The formation energy is relative to ferromagnetic fcc Ni, fcc Au and α-Ga.", "Our list of phases has no other structure of this formula, so none was compared."], "structure": {"cell": {"a": 3.942, "c": 6.405}, "sites": [["Ni", "4i", 0, 0.5, 0.2724], ["Au", "1a", 0, 0, 0], ["Ga", "1b", 0, 0, 0.5], ["Ga", "1c", 0.5, 0.5, 0], ["Ga", "1d", 0.5, 0.5, 0.5]], "relaxed_in": "r²SCAN", "before_relaxation": {"source": "a calculated one from the Alexandria database", "space_group": "P4/mmm", "cell": {"a": 3.969, "c": 6.574}, "sites": [["Ni", "4i", 0, 0.5, 0.2722], ["Au", "1a", 0, 0, 0], ["Ga", "1b", 0, 0, 0.5], ["Ga", "1c", 0.5, 0.5, 0], ["Ga", "1d", 0.5, 0.5, 0.5]]}}, "values": {"formation_energy_eV_per_atom": -0.278, "energy_above_hull_meV_per_atom": 56, "cohesive_energy_eV_per_atom": 4.1, "band_gap_eV": 0.0, "states_at_fermi_level_per_eV_per_atom": 0.54, "unenhanced_sommerfeld_coefficient_mJ_per_K2_per_mol_of_atoms": 1.27, "density_g_per_cm3": 10.69, "volume_Å3_per_atom": 12.44, "magnetic_order": "none", "formation_energy_with_spin_orbit_eV_per_atom": -0.284, "band_gap_with_spin_orbit_eV": 0.0, "states_at_fermi_level_with_spin_orbit_per_eV_per_atom": 0.54, "dimensions_of_bonding": 3, "is_polar": false, "nearest_neighbours_Å": {"Ni–Ga": 2.45, "Ni–Au": 2.63}, "neighbours": {"Ni": "6 Ga (4 at 2.45 and 2 at 2.63 Å), 2 Au at 2.63 Å and 4 Ni at 2.79 Å", "Au": "8 Ni at 2.63 Å and 4 Ga at 2.79 Å", "Ga1": "8 Ni at 2.45 Å and 4 Ga at 2.79 Å", "Ga2": "8 Ni at 2.63 Å and 4 Au at 2.79 Å", "Ga3": "8 Ni at 2.45 Å and 4 Ga at 2.79 Å"}, "shortest_distances_of_other_pairs_Å": {"Au–Au": 3.94}, "lowest_mixture_of_other_formulas": [{"formula": "Ni13Ga9", "space_group": "C2/m", "share_of_atoms": 0.688, "formation_energy_eV_per_atom": -0.376, "structure_is_from": "the Materials Project"}, {"formula": "NiGa", "space_group": "P6/mmm", "share_of_atoms": 0.188, "formation_energy_eV_per_atom": -0.402, "structure_is_by_analogy": true}, {"formula": "Au", "share_of_atoms": 0.125}], "energy_above_that_mixture_meV_per_atom": 56}, "notes_on_the_results": {"notes": ["The NiGa in the mixture lies 41 meV per atom below a measured form, which is in space group Pm-3m (COD 1523760).", "No lower state came from starting with parallel or opposed spins."]}, "run_times": {"relaxation_and_ground_state": ["The learned potential PET-OMat, first guess at the structure, which DFT may not use (8 atoms): 8 s on 4 vCPUs (AMD EPYC).", "r²SCAN single point, 11 runs: from 8 s (8 atoms, 392 k-points, light settings) to 35 s (16 atoms, 196 k-points, spin-polarised, light settings) on 4 vCPUs (AMD EPYC), summing to 2.9 min.", "r²SCAN single point (16 atoms, 192 k-points, spin-polarised, light settings): 15 s on 16 vCPUs (AMD EPYC).", "r²SCAN relaxation (8 atoms, 384 k-points, 8 steps): 22 s on 4 vCPUs (AMD EPYC).", "r²SCAN relaxation (8 atoms, 968 k-points, 5 steps): 11 s on 16 vCPUs (AMD EPYC).", "r²SCAN single point with band energies (8 atoms, 432 k-points, bands at 209 k-points): 21 s on 4 vCPUs (AMD EPYC).", "r²SCAN single point with density of states (8 atoms, 216 k-points, 1,728-point k-mesh for the density of states): 19 s on 4 vCPUs (AMD EPYC).", "r²SCAN+SOC single point with density of states (8 atoms, 216 k-points, 1,728-point k-mesh for the density of states): 23 s on 16 vCPUs (AMD EPYC).", "Together these used 29 vCPU-minutes."]}}